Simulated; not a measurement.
{"formula": "BaZrO3", "space_group": "I4/mcm", "property": "point defect", "of": {"defect": "La on Ba's site"}, "method": {"name": "HSE06 supercell at one k-point, with the atoms held where r²SCAN left them after a search in PBEsol, and corrected for its size", "program": "VASP 6.6.1, with our DFT code for the band gap and the permittivities, and pydefect 0.10.1 for the correction", "known_error": "Twenty donors' levels were 0.13 eV from measured ones on average, but the eight deeper than 0.1 eV were 0.3 off and the worst 1.2."}, "notes": ["Charges from +1 to −1 were calculated, in a supercell of 60 atoms whose images lie 10.3 Å apart. There, at one mean-value k-point, away from Γ, VASP relaxed eight defect structures with PBEsol, and then, with r²SCAN, the best at each charge that the defect held. A relaxation stops, often at its first step in the second functional, once it is predicted to gain under 4 meV more in the first or 8 meV in the second, and that gain is counted. One that runs out of steps may have up to 50 meV left. The size correction (after Kumagai and Oba) uses a static permittivity of 53.", "Only the nearest neighbours are listed, so longer bonds may be left out.", "The remaining notes are on the crystal's structure and ground state.", "The gap in r²SCAN is typically 20 to 30% too narrow, by our tests."], "caution": "Some of these results are doubtful; see the notes after them.", "structure": {"cell": {"a": 5.946, "c": 8.412}, "sites": [["Ba", "4b", 0, 0.5, 0.25], ["Zr", "4c", 0, 0, 0], ["O", "4a", 0, 0, 0.25], ["O", "8h", 0.2429, 0.7429, 0]], "relaxed_in": "r²SCAN", "starting_structure": "a calculated one from the Materials Project"}, "values": {"host_band_gap_eV": 4.7, "stable_charges": null, "transition_levels": [{"charges": "+1/0", "above_valence_band_eV": null, "below_conduction_band_eV": null}]}, "ground_state": {"method": "r²SCAN", "program": "our DFT code", "energy_above_hull_meV_per_atom": 0, "magnetic_order": "none"}, "notes_on_the_results": {"notes": ["VASP then ran HSE06 on two of the defect's structures and on the perfect cell, with the atoms held. Those are the states that were stable in r²SCAN or might become so, and the hybrid hasn't tested any other charge. The valence-band top is the perfect cell's highest level, moved by r²SCAN's step from its k-point to the true top, and the gap of 4.7 eV is HSE06's by our DFT code.", "The study in r²SCAN has these doubts. At a charge of 0 the electron settles on La, whose empty 4f levels r²SCAN puts too low, so that charge's energy and levels aren't settled. The hybrid ran only on its structures, so a level beside a charge of 0 isn't settled here either.", "As the Fermi level rises through the gap, the defect's charge seems to go from +1 to 0. (+1/0) isn't settled: at a charge of 0, the study in r²SCAN, with self-interaction taken out, traps its electron, and the hybrid binds it less than that study does, and by under 0.6 eV if at all, on a structure from that study. It isn't known whether the defect can turn negative.", "Counting from the valence-band top, the study from r²SCAN's energies, in the same gap, has (+1/0) at 4.28 eV. That study's energy at a charge of 0 isn't plain r²SCAN's, whose self-interaction tends to spread a carrier. The trapped electron's energy is taken from its orbital, as calculated in the same structure without that carrier. Not all of that study's levels are settled.", "At a charge of +1, it has 11 O at 2.54 to 3.17 Å, where Ba had 12 O at 2.93 to 3.02 Å (of which 1 O is now 3.22 Å away).", "With self-interaction taken out, the study in r²SCAN traps an electron 0.42 eV from the conduction-band bottom, at a charge of 0. Methods can differ by half an eV or more on such a carrier, even on one structure.", "Where La has a partly filled d or f shell, its levels are less sure, since its structures and spins are r²SCAN's, and a hybrid too can misplace such a shell. At a charge of −1 the extra electrons spread widely from each of the search's usual starting structures that settled in PBEsol, whose conduction band lies too low. So four distorted starting structures were relaxed again at a k-point where that band lies 0.16 eV higher. None gave a settled structure with those electrons localised in the gap. A DX centre isn't ruled out.", "These further numbers aren't settled. A state at a charge of 0 isn't counted, since a carrier is bound less than in r²SCAN with its self-interaction taken out. If it is counted, then by HSE06's own states, at +1 and 0, (+1/0) lies 0.68 eV inside the conduction band. The energy of so spread an electron depends on the cell. At its one k-point, the perfect crystal's lowest empty level lies 0.45 eV above the conduction-band bottom, and the electron gains up to 0.15 eV by exchange with itself.", "No starting structure put a second electron into the first one's distortion, so a state with two may lie lower than any here, which would deepen its level or add one.", "HSE06 often makes so wide a gap too narrow, by a few tenths of an eV or, in the widest, by over 2 eV, so levels may lie further from one edge or both than is given, and one just inside the true gap may be missed."]}, "run_times": {"this_property": ["Our DFT code, r²SCAN single point, 2 runs (10 atoms): 7 s (75 k-points) and 11 s (245 k-points) on 4 vCPUs (AMD EPYC).", "Our DFT code, HSE06 single point (10 atoms, 75 k-points): 12 s on 16 vCPUs (AMD EPYC).", "Our DFT code, r²SCAN single point with band energies (10 atoms, 5×5×5 k-mesh, bands at 4 k-points): 5 s on 4 vCPUs (AMD EPYC).", "Our DFT code, r²SCAN DFPT Γ-point phonons, permittivity and Born charges with their ground state (10 atoms, 75 k-points, further k-points of its own for the field's response): 11 s on 16 vCPUs (AMD EPYC).", "pydefect, finite-size charge corrections, 13 runs: 2 to 3 s each on 4 vCPUs, summing to 28 s.", "Its runs, timed or not, include those on the perfect crystal, and the semilocal search for the defect's structures."]}}